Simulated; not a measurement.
{"formula": "Ta6RhPt5", "space_group": "Immm", "property": "optical response and colour of a metal", "method": {"name": "r²SCAN", "program": "dft", "known_error": "In our tests on 21 metals, its reflectance near 633 nm missed the measured one by 4 percentage points in the median, but by 19 to 28 in copper, TiN and AuAl₂, and in an earlier test by 38 in VN."}, "notes": ["The spectrum is that of independent particles, without local fields or spin–orbit coupling. The free electrons' damping isn't calculated, but taken as 0.1 eV. The transitions between bands are smeared by 0.1 eV, and their lifetimes, which would smooth peaks and dips, are left out.", "A reflectance is a flat surface's at normal incidence, and the colour is that of its mirror reflection in daylight. They and ε are means over polarisations. The film is free-standing and has that mean ε, and the sunlight is AM1.5G. The sphere is far smaller than the wavelength, and a value for a range is a mean over photon energy.", "The lowest plasmon is taken as the first energy at which ε₁ rises through zero with an ε₂ under 2, or under 5 if that zero is sharp. The strongest peak of energy loss can lie far higher. Over 8 eV ε₁ often grazes zero, so the plasmon can be many eV wide, and another zero could have counted. Its energy hasn't been tested against measurement."], "structure": {"cell": {"a": 3.97, "b": 8.138, "c": 11.906}, "sites": [["Ta", "4g", 0, 0.2463, 0], ["Ta", "8l", 0, 0.2518, 0.334], ["Rh", "2b", 0, 0.5, 0.5], ["Pt", "2c", 0.5, 0.5, 0], ["Pt", "4i", 0, 0, 0.1672], ["Pt", "4j", 0.5, 0, 0.3342]], "relaxed_in": "r²SCAN", "starting_structure": "a guess, made by putting other elements into another crystal's structure, and relaxing or resizing it with learned potentials"}, "values": {"unscreened_plasma_energy_of_free_electrons_eV": 6.17, "least_unscreened_plasma_energy_over_polarisations_eV": 6.01, "polarisation_of_plasmon_and_onset": "none, as they are those of the mean ε", "lowest_plasmon_eV": 14.27, "interband_onset_eV": null, "reflectance_percent": {"450 nm": 55, "550 nm": 60, "633 nm": 60, "650 nm": 60}, "permittivity_at_633_nm": {"ε1": -1.8, "ε2": 34}, "interband_ε2": {"0.5 eV": 19, "0.75 eV": 16, "1 eV": 22, "1.25 eV": 26, "1.5 eV": 29, "2 eV": 32, "3 eV": 14, "5 eV": 11}, "plasmonic_quality_−ε1/ε2_at_633_nm": 0.05, "colour_CIELAB": {"L*": 82, "a*": -1, "b*": 4, "C*": 4}, "sunlight_absorbed_by_an_opaque_piece_percent": 38, "daylight_through_a_10_nm_film_percent": 15, "width_of_hyperbolic_range_eV": 0.0, "absorption_of_a_small_sphere_in_water_um2_per_um3": {"400 to 700 nm": 13, "700 to 1350 nm": 5.1}, "mean_interband_ε2_from_800_to_2500_nm": 22}, "ground_state": {"method": "r²SCAN", "program": "dft", "energy_above_hull_meV_per_atom": 0, "magnetic_order": "none"}, "notes_on_the_results": {"notes": ["The free electrons' plasma energy is 6.17 eV (6.2 along a, 6.3 along b and 6.0 along c). The mean ε₁ first rises through zero at 1.23 eV, but with an ε₂ of 28 that is too damped to count as a plasmon. The lowest zero that is sharp, or has little loss, is the plasmon at 14.27 eV.", "Up to 8 eV, the mean ε₂ of the transitions between bands has a local peak of 34 at 1.8 eV. It is already over 1 at 0.3 eV, the lowest energy that is looked at, so no onset is given. A clear window, in which it stays under 1 just above the plasmon, is looked for only where the plasmon lies under 5 eV.", "At 633 nm, by axis, ε is −2.6 + 44i along a, −0.24 + 14i along b and −2.7 + 43i along c. Depending on the polarisation, it reflects 66% along a, 49% along b and 66% along c, a contrast of 18 points by the unrounded values.", "The absorption of a small sphere of it in water has no strong, clear peak between 0.5 and 5 eV, but rises to 41 μm² per μm³ by 5 eV. The sphere's plasmon needs ε₁ near −3.5 and a small ε₂.", "From 3.80 eV to 5.90 eV, ε₁ is negative for one polarisation and positive for another, and that is the widest of several such stretches. But to count as hyperbolic it has to be larger in size than ε₂ in both, and no such range is 0.05 eV wide. Within that stretch it comes nearest at 4.88 eV, where ε is −3.4 + 11i along a, 5.8 + 10i along b and −2.5 + 12i along c."]}, "run_times": {"this_property": ["r²SCAN single point with independent-particle optics (12 atoms, 324 k-points, 162-point k-mesh for the optics, 213 bands, k·p interpolation between the k-points): 4.5 min on 4 vCPUs (AMD EPYC)."]}}